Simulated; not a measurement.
{"formula": "Sc3In3ZrSe8", "space_group": "R-3m", "property": "point defect", "of": {"defect": "F on Se's site", "site": ["Se", "6c", 0, 0, 0.2335]}, "method": {"name": "r²SCAN+rVV10 supercell at one k-point, searched from several starting structures in PBEsol, corrected for its size, and set against HSE06's band edges", "program": "VASP 6.6.1, with our DFT code for the band edges and the permittivity, and pydefect 0.10.1 for the correction", "known_error": "Twenty donors' levels were 0.15 eV from measured ones on average, but the seven deeper than 0.1 eV were 0.4 off and the worst 1.4; formation energies were 0.5 eV off for Schottky and Frenkel pairs, nearly all in halides, and a like calculation of neutral oxygen vacancies was 0.8 eV off; those tests had no host whose gap r²SCAN closes."}, "notes": ["F₂ is taken as no richer than at 1000 K and 1 bar, and all else is at 0 K."], "caution": "Some of these results are doubtful; see the notes after them.", "values": {"host_band_gap_eV": 0.29, "stable_charges": [1, 0], "transition_levels": [{"charges": "+1/0", "above_valence_band_eV": 0.28, "below_conduction_band_eV": 0.01, "kind": "shallow donor"}], "formation_energy_with_fermi_level_at_valence_band_top_eV": {"+1": 1.08, "0": 1.36}, "formation_energy_with_fermi_level_in_mid_gap_eV": 1.23, "growth_for_these_energies": {"favours_the_defect": "most", "chemical_potentials_from_elements_at_0_K_eV": {"F": -4.71, "Se": -1.31}, "in_equilibrium_with": ["the phases into which the crystal would decompose, in its place", "elemental In", "solid InSe from the Materials Project", "solid Sc₂Se₃ from the Materials Project", "solid ScF₃ from the Materials Project"]}}, "structure": {"cell": {"a": 7.719, "c": 22.773}, "sites": [["Sc", "9d", 0.5, 0, 0.5], ["In", "9e", 0.5, 0, 0], ["Zr", "3b", 0, 0, 0.5], ["Se", "6c", 0, 0, 0.2335], ["Se", "18h", 0.1662, 0.8338, 0.568]], "relaxed_in": "r²SCAN+rVV10", "starting_structure": "a calculated one from the Alexandria database"}, "ground_state": {"method": "r²SCAN+rVV10", "program": "our DFT code", "energy_above_hull_meV_per_atom": 26, "magnetic_order": "none"}, "notes_on_the_results": {"notes": ["Charges from +1 to −1 were calculated, in a supercell of 60 atoms whose images lie 11.7 Å apart. There, at one mean-value k-point, away from Γ, VASP relaxed eleven defect structures with PBEsol, and then, with r²SCAN+rVV10, the best at each charge that the defect held. A relaxation stops, often at its first step in the second functional, once it is predicted to gain under 4 meV more in the first or 8 meV in the second, and that gain is counted. One that runs out of steps may have up to 50 meV left. The size correction (after Kumagai and Oba) uses a static permittivity of 26 to 39 by axis, from our DFT code's perturbation theory with r²SCAN. That functional gives this crystal next to no gap, so the permittivity is a rough one, from a coarse k-mesh that avoids the points of high symmetry, and with the response to a field in HSE06. Of two sites it is on the one that is lowest at a charge of +1, by 0.16 eV in PBEsol. Its other charges were started only there, and on another site its levels may differ.", "Aligned by the mean electrostatic potential, HSE06's valence-band top lies 0.07 eV below r²SCAN+rVV10's, and its conduction-band bottom 0.24 eV above r²SCAN+rVV10's, whose bands overlap by 0.02 eV with the supercell's settings. Since its bands meet or nearly do, r²SCAN+rVV10's edges needn't be the same states as HSE06's, so whatever rests on them is rough. Unless it is said below, a deep level stays put while those edges move, so its depth changes by that edge's shift.", "The level (+1/0) is shallow: no deeper state of its electron was found by a search that began in PBEsol, and a hydrogen-like model with a calculated band mass of 0.76 free-electron masses binds it by roughly 0.012 eV.", "At a charge of +1, it has 3 Sc at 2.23 to 2.27 Å, where Se had 3 Sc at 2.70 Å and 3 In at 3.18 Å (of which 3 In are now 3.93 to 3.97 Å away), and lies 1.0 Å off the site.", "These energies put the crystal 26 meV per atom above its competing phases of other formulas, which is within the functional's error, so it is taken as level with them, which narrows the chemical potentials' range or fixes them.", "At a charge of −1 the extra electrons spread widely from each of the search's usual starting structures that settled in PBEsol, whose conduction band lies too low. A DX centre isn't ruled out.", "With the Fermi level at the valence-band top, the formation energy is 2.06 eV at a charge of −1. By these runs that charge is never stable, and in a larger cell the defect may not keep it.", "With so narrow a gap in r²SCAN the bands are far from parabolic, so the band mass is rough, and so is a shallow level's depth. Only the nearest neighbours are listed, so longer bonds may be left out.", "The remaining notes are on the crystal's structure and ground state.", "The ground state's bands, in r²SCAN+rVV10, touch or overlap only slightly, and that functional can close a real gap."]}, "run_times": {"this_property": ["Our DFT code, r²SCAN single point, 2 runs (15 atoms): 10 s (25 k-points) and 17 s (100 k-points) on 4 vCPUs (AMD EPYC).", "Our DFT code, r²SCAN single point (15 atoms, 245 k-points): 9 s on 16 vCPUs (AMD EPYC).", "Our DFT code, r²SCAN single point with band energies, 2 runs (15 atoms, 4×4×4 k-mesh): 11 s (bands at 51 k-points) and 30 s (bands at 249 k-points) on 16 vCPUs (AMD EPYC).", "Our DFT code, r²SCAN single point with band energies, 2 runs (15 atoms, 4×4×4 k-mesh): 16 s (bands at 7 k-points) and 23 s (bands at 17 k-points) on 4 vCPUs (AMD EPYC).", "Our DFT code, HSE06 single point with band energies, 2 runs (15 atoms, 50 k-points): 2.0 min (bands at 1 k-point) and 4.1 min (bands at 3 k-points) on 16 vCPUs.", "Our DFT code, r²SCAN single point with band energies (15 atoms, 4×4×4 k-mesh, bands at 4 k-points): 20 s on 4 vCPUs (Intel Xeon).", "Our DFT code, r²SCAN DFPT permittivity and Born charges with their ground state (15 atoms, 25 k-points): 6.4 min on 16 vCPUs (Intel Xeon).", "Our DFT code, HSE06 DFPT permittivity and Born charges with their ground state (15 atoms, 25 k-points): 63 min on 32 vCPUs (Intel Xeon).", "Our DFT code, r²SCAN DFPT Γ-point phonons with their ground state (15 atoms, 25 k-points): 32 min on 16 vCPUs (Intel Xeon).", "pydefect, finite-size charge corrections, 11 runs: 2 to 4 s each on 4 vCPUs, summing to 25 s.", "Its runs, timed or not, include those on the perfect crystal, and any on an element, but not those behind its hull of competing phases."]}}